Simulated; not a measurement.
{"formula": "CoRh6Pd", "space_group": "C2/m", "property": "orbital make-up of the electronic states", "method": {"name": "r²SCAN, with Löwdin's projections of the states", "program": "our DFT code", "known_error": "In our tests on 61 crystals, our DFT code and VASP agreed within 0.05 eV on a centre and 1 point on a share nine times in ten, but another choice of orbitals often changes a share by 10 to 60% of itself, and typically moves a centre by 0.1 eV, or by 0.3 for an early metal's d and 0.7 for a metal's p."}, "notes": ["Our DFT code projects the states on free atoms' orbitals, made orthogonal by Löwdin's method, and our own script averages over energy, so counts and shares are approximate.", "A shell's centre is the mean energy of the middle 80% of its filled states, over all its element's atoms, and its marks are the means around their 10% and 90% points. Its count includes its share of the bonds, so a formally empty shell has one too.", "Energies are from the Fermi level, and states are counted down to −12 eV. A shell may have gaps between its marks, so its centre is a mean and needn't be a level. Weight in a distant band can pull a mark far out, and the centre too.", "Densities of states are of both spins, and are converged to about 5%, except beside narrow peaks and in dips. Those at the Fermi level are averaged over about 0.1 eV, so beside a steep edge they take in its tail.", "The rest of the states lies in shells that aren't named, such as most elements' outer s, or in no orbital, as between the atoms. Most metals' empty p shells aren't projected on, so their neighbours' counts and shares take in part of that weight.", "The remaining notes are on the crystal's structure and ground state.", "r²SCAN puts the magnetic metals Cr, Fe and Co too low in energy beside many of their compounds, so one that has been made can seem unstable, most of all where that element is among its competing phases.", "r²SCAN can give a metal moments that are too large, or that the real one lacks, and can choose the wrong order."], "caution": "The crystal's structure or ground state is in some doubt; see the notes after the results.", "structure": {"cell": {"a": 8.473, "b": 3.794, "c": 7.575, "beta": 116.56}, "sites": [["Co", "2a", 0, 0, 0], ["Rh", "4i", 0.2465, 0, 0.3672], ["Rh", "4i", 0.2517, 0, 0.8808], ["Rh", "4i", 0.4976, 0, 0.7576], ["Pd", "2c", 0, 0, 0.5]], "relaxed_in": "r²SCAN", "starting_structure": "a calculated one from the Alexandria database"}, "values": {"filled_shells": {"Co 3d": {"electrons_per_atom": 7.5, "centre_eV": -3.03, "lower_mark_eV": -5.2, "upper_mark_eV": -0.7}, "Rh 4d": {"electrons_per_atom": 8.2, "centre_eV": -2.97, "lower_mark_eV": -5.4, "upper_mark_eV": -0.7}, "Pd 4d": {"electrons_per_atom": 9.2, "centre_eV": -3.4, "lower_mark_eV": -5.4, "upper_mark_eV": -0.9}}, "states_at_the_fermi_level_per_eV_per_atom": 1.15, "mean_states_per_eV_per_atom_in_ranges_from_the_fermi_level": {"−1.5 to 0 eV": 1.37, "−0.3 to 0 eV": 1.21, "0 to 0.3 eV": 1.22, "0 to 1.5 eV": 1.01}, "shares_at_the_fermi_level_percent": {"Rh 4d": 73, "Co 3d": 13, "Pd 4d": 9, "the rest": 5}, "states_at_the_fermi_level_per_eV_per_atom_of_its_element": {"Co 3d": 1.16, "Rh 4d": 1.11, "Pd 4d": 0.84}}, "ground_state": {"method": "r²SCAN", "program": "our DFT code", "energy_above_hull_meV_per_atom": 53, "magnetic_order": "antiferromagnetic", "kind_of_order_is_decided_in_this_method": false}, "notes_on_the_results": {"notes": ["Within 1.5 eV of the Fermi level the density of states, per eV and atom and averaged over about 0.1 eV, is highest (1.55) at +0.65 eV. Within 1.5 eV of the Fermi level it is lowest (0.25) at the upper end of that range.", "The remaining notes are on the crystal's structure and ground state.", "The magnetic order is undecided, since the lowest states are too close to rank with confidence."]}, "run_times": {"this_property": ["Our DFT code, r²SCAN single point with density of states (16 atoms, 300 k-points, 1,805-point k-mesh for the density of states, spin-polarised): 2.9 min on 16 vCPUs (AMD EPYC)."]}}